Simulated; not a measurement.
{"formula": "LaFeSi", "space_group": "P4/nmm", "property": "relaxed structure and formation energy", "method": {"name": "r²SCAN", "program": "dft", "known_error": "On magnetic metals in our tests, it missed measured formation enthalpies by 0.08 eV per atom and volumes by 2% on average."}, "notes": ["A learned potential took the relaxation's first steps, and DFT finished it. No distortion of lower symmetry was looked for, except any that an order of spins or orbitals brings, so the crystal may be unstable against one.", "The hull is built from a list of measured and predicted phases of these elements, in the same method. Most of those were relaxed by a learned potential and then loosely by DFT, which in a few left the potential's cell as it was.", "In our tests the cohesive energies of 22 transition metals missed by 0.4 eV per atom on average, and a compound carries its elements' errors in proportion.", "The states at the Fermi level are averaged over about 0.1 eV.", "The formation energy is relative to double hcp La, ferromagnetic bcc Fe and diamond Si.", "Our list of phases has no other structure of this formula, so none was compared.", "r²SCAN puts the magnetic metals Cr, Fe and Co too low in energy beside many of their compounds, so one that has been made can seem unstable, most of all where that element is among its competing phases. In our tests, the formation energies of CoSb, Co₂P, Zr₂Co, HfCo₂, FeGe, FeSi and Cr₃Si lay about 0.1 to 0.2 eV per atom above measured ones, but those of Pt's alloys with Cr or Fe (CrPt₃, FePt, FePt₃ and Fe₃Pt) lay about as far below.", "r²SCAN can give a metal moments that are too large, or that the real one lacks, and can choose the wrong order."], "caution": "Some of these results are doubtful; see the notes after them.", "values": {"formation_energy_eV_per_atom": -0.477, "energy_above_hull_meV_per_atom": 62, "cohesive_energy_eV_per_atom": 4.9, "band_gap_eV": 0.0, "states_at_fermi_level_per_eV_per_atom": 0.74, "unenhanced_sommerfeld_coefficient_mJ_per_K2_per_mol_of_atoms": 1.74, "density_g_per_cm3": 5.97, "volume_Å3_per_atom": 20.66, "magnetic_order": "antiferromagnetic", "kind_of_order_is_decided_in_this_method": true, "net_moment_μB_per_formula_unit": 0.0, "dimensions_of_bonding": 3, "is_polar": false, "nearest_neighbours_Å": {"Fe–Si": 2.42, "La–Fe": 3.08}, "neighbours": {"La": "4 Fe at 3.08 Å, 6 Si (4 at 3.14, 1 at 3.47 and 1 at 3.58 Å) and 4 La at 3.91 Å", "Fe": "4 Si at 2.42 Å, 4 Fe at 2.96 Å and 4 La at 3.08 Å", "Si": "4 Fe at 2.42 Å and 6 La (4 at 3.14, 1 at 3.47 and 1 at 3.58 Å)"}, "shortest_distances_of_other_pairs_Å": {"Si–Si": 3.84}, "lowest_mixture_of_other_formulas": [{"formula": "LaSi", "space_group": "Cmcm", "share_of_atoms": 0.667, "formation_energy_eV_per_atom": -0.809, "structure_is_from": "the Materials Project"}, {"formula": "Fe", "share_of_atoms": 0.333}], "energy_above_that_mixture_meV_per_atom": 62}, "structure": {"origin_choice": 2, "cell": {"a": 4.193, "c": 7.052}, "sites": [["La", "2c", 0.25, 0.25, 0.3192], ["Fe", "2a", 0.75, 0.25, 0], ["Si", "2c", 0.25, 0.25, 0.8273]], "relaxed_in": "r²SCAN", "before_relaxation": {"source": "a calculated one from the Materials Project", "space_group": "P4/nmm", "origin_choice": 2, "cell": {"a": 4.14, "c": 7.306}, "sites": [["La", "2c", 0.25, 0.25, 0.3119], ["Fe", "2a", 0.75, 0.25, 0], ["Si", "2c", 0.25, 0.25, 0.8343]]}}, "measured": ["Measurements find no magnetic order, by magnetisation and susceptibility measurements, on a polycrystal (a Pauli paramagnet; Nikitin et al., Physics of the Solid State, 1997)."], "notes_on_the_results": {"notes": ["In its magnetic order, a distortion strains the crystal by up to 0.8%, which is averaged out in the structure that is given."]}, "run_times": {"relaxation_and_ground_state": ["r²SCAN single point, 24 runs: from 5 s (6 atoms, 384 k-points, light settings) to 56 s (6 atoms, 405 k-points, spin-polarised, light settings) on 4 vCPUs, summing to 7.6 min.", "r²SCAN single point, 15 runs (spin-polarised): from 5 s (12 atoms, 200 k-points, light settings) to 4.4 min (24 atoms, 96 k-points, light settings) on 16 vCPUs, summing to 8.2 min.", "r²SCAN relaxation, 7 runs (spin-polarised): from 11 s (6 atoms, 294 k-points, 2 steps) to 5.0 min (12 atoms, 150 k-points, 7 steps) on 16 vCPUs, summing to 10 min.", "r²SCAN relaxation, with its SCF unconverged (12 atoms, 150 k-points, spin-polarised): 77 s on 16 vCPUs (Intel Xeon).", "r²SCAN single point with band energies (12 atoms, 400 k-points, bands at 180 k-points, spin-polarised): 56 s on 16 vCPUs (AMD EPYC).", "Together these used 6.0 vCPU-hours."]}}